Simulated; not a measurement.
{"formula": "NbS2F2", "space_group": "P-1", "property": "large polarons", "method": {"name": "r²SCAN+rVV10, by Fröhlich's model and Feynman's solution of it, from the band masses, the Born charges and the vibrations at Γ, with the response to a field in r²SCAN", "program": "dft", "known_error": "In our tests on six simple semiconductors and halides, the electrons' coupling lay within 20% of the value that follows from measurements in five (listed by Devreese, arXiv:cond-mat/0004497) and was half of it in CuCl (whose measured phonon we took from memory), and holes, edges of d or f bands and compounds of Pb, Bi or Po weren't tested."}, "notes": ["Masses are in electron masses, at the polar phonons' energy from each band edge, and α is the Fröhlich coupling. The model leaves out short-range forces, which can trap a carrier whatever its α.", "Here k is in the reciprocal vectors of the cell that is given.", "The remaining notes are on the crystal's structure and ground state.", "The gap in r²SCAN+rVV10 is typically 20 to 30% too narrow, by our tests."], "structure": {"cell": {"a": 5.3, "b": 5.846, "c": 6.778, "alpha": 97.71, "beta": 109.86, "gamma": 116.85}, "sites": [["Nb", "2i", 0.1379, 0.2746, 0.5001], ["S", "2i", 0.2032, 0.9199, 0.3135], ["S", "2i", 0.2333, 0.1412, 0.8391], ["F", "2i", 0.2111, 0.6483, 0.6784], ["F", "2i", 0.3615, 0.4991, 0.3215]], "relaxed_in": "r²SCAN+rVV10", "starting_structure": "a guess, made by putting other elements into another crystal's structure, and relaxing or resizing it with learned potentials"}, "values": {"electron_frohlich_coupling": 1.74, "electron_polaron_binding_meV": 101, "electron_polaron_mass_m_e": 4.3, "hole_frohlich_coupling": 2.51, "hole_polaron_binding_meV": 146, "hole_polaron_mass_m_e": 11, "mean_longitudinal_polar_phonon_meV": 56}, "ground_state": {"method": "r²SCAN+rVV10", "program": "dft", "energy_above_hull_meV_per_atom": 14, "magnetic_order": "none"}, "notes_on_the_results": {"notes": ["ε∞ is 4.49 and ε₀ is 6.44, and 1/ε∞ − 1/ε₀, as a mean over directions, is 0.0641. The longitudinal polar modes that screen most lie between 47 and 64 meV.", "Electrons, at a point near k = (−0.04, 0.01, 0.24): the conductivity mass is 2.7, and α uses ⟨√m⟩² = 3.2. Summed over the polar modes, α is 1.74, and with a mean phonon of 57 meV the length √(ħ/2mω) is 4.6 Å. The polaron is bound by 101 meV, and its mass is 4.3. With the band's anisotropy, the coupling adds to the polaron's mass, to first order, as α = 2.39 would in a round band. By direction and band, the masses run from about 1.1 to 12 or more, so one mass stands for them only roughly. So heavy a carrier, with so short a length, may really be a small polaron, which this model doesn't describe. The band is no ellipsoid, and by a rough estimate its warping could change the polaron's mass by a tenth to a fifth.", "Holes, at a point near k = (0.25, 0.16, −0.5): the conductivity mass is 6.1, and α uses ⟨√m⟩² = 5.8. Summed over the polar modes, α is 2.51, and with a mean phonon of 56 meV the length √(ħ/2mω) is 3.4 Å. The polaron is bound by 146 meV, and its mass is 11. With the band's anisotropy, the coupling adds to the polaron's mass, to first order, as α = 3.01 would in a round band. By direction and band, the masses run from about 2.2 to 22 or more, so one mass stands for them only roughly. So heavy a carrier, with so short a length, may really be a small polaron, which this model doesn't describe. Many carriers would lie further from the edge than the band was followed, so the conductivity mass and the polaron's mass are rough. The band is no ellipsoid, and by a rough estimate its warping could change the polaron's mass by a tenth to a fifth.", "Each band within 0.12 eV of an edge is calculated out to 0.4 Å⁻¹ from it, and interpolated smoothly between the calculated directions. The conductivity mass is from the carriers' mean squared speed in those bands, by Boltzmann's weights. Their kT is set to two fifths of the phonons' energy, so that a parabolic band's current would be carried at that energy.", "For the coupling and the range of masses, a band is taken as a parabola in each direction, which understates α and the polaron's mass where it flattens further out. Where it doesn't reach the phonons' energy, the parabola is fitted where it comes nearest to that, and is rough. In the coupling, a split-off band counts by its Boltzmann factor at 300 K, or is left out if it's over 0.04 eV away and flat in some direction. A polaron's mass is the conductivity mass times the factor that Feynman's whole solution gives for the ellipsoid that best fits its band."]}, "run_times": {"this_property": ["r²SCAN+rVV10 finite-difference Γ-point phonons with their ground state (10 atoms, 100 k-points): 57 s on 16 vCPUs (AMD EPYC).", "r²SCAN DFPT permittivity and Born charges with their ground state (10 atoms, 100 k-points, further k-points of its own for the field's response): 19 s on 16 vCPUs (AMD EPYC).", "r²SCAN+rVV10 single point with band energies, 2 runs (10 atoms, 60 k-points, bands at 393 k-points): 8 to 11 s each on 16 vCPUs (AMD EPYC).", "r²SCAN+rVV10 single point with band energies, 2 runs (10 atoms, 60 k-points, bands at 1 k-point): 7 to 11 s each on 4 vCPUs.", "Together these used 27 vCPU-minutes."]}}